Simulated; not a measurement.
{"formula": "ZnAu2F8", "space_group": "P2_1/c", "property": "point defect", "of": {"defect": "Fe on Zn's site"}, "method": {"name": "r²SCAN supercell at one k-point, searched from several starting structures in PBEsol, relaxed in VASP, given its energies by single points in our DFT code, corrected for its size, and set against HSE06's band edges", "program": "VASP 6.6.1 for the supercells' structures, with our DFT code for their energies, our DFT code for the band edges and the permittivity, and pydefect 0.10.1 for the correction", "known_error": "Twenty-nine levels of Ti to Cu, nearly all in tetrahedral semiconductors, were 0.2 eV from measured ones on average, but both in gaps of over 3.5 eV were 0.8 too high; formation energies were 0.5 eV off for Schottky and Frenkel pairs, nearly all in halides, and a like calculation of neutral oxygen vacancies was 0.8 eV off. All those tests but the oxygen vacancies' had VASP's energies for the supercells, and not our DFT code's. The cells weren't relaxed again in our DFT code, which would usually change the energies only slightly. A capture's relaxation and emission peak are more sensitive to that."}, "notes": ["Charges from +2 to −2 were calculated, in a supercell of 88 atoms whose images lie 11.0 Å apart. There, at one mean-value k-point, away from Γ, VASP relaxed 25 defect structures with PBEsol, and then, with r²SCAN, the best at each charge that the defect held. A relaxation stops, often at its first step in the second functional, once it is predicted to gain under 4 meV more in the first or 8 meV in the second, and that gain is counted. One that runs out of steps may have up to 50 meV left. The size correction (after Kumagai and Oba) uses a static permittivity of 4.1 to 6.7 by axis.", "Where Fe has a partly filled d or f shell, its levels are less sure, since r²SCAN misplaces such a shell.", "The remaining notes are on the crystal's structure and ground state.", "In our tests on compounds of Rh, Ir, Pd, Pt or Au with oxygen or a halogen, the gap in r²SCAN was typically 30 to 50% narrower than HSE06's, which may itself be too wide."], "caution": "Some of these results are doubtful; see the notes after them.", "values": {"host_band_gap_eV": 3.92, "stable_charges": [1, 0], "transition_levels": [{"charges": "+1/0", "above_valence_band_eV": 2.44, "below_conduction_band_eV": 1.48}], "formation_energy_with_fermi_level_at_valence_band_top_eV": {"+1": -1.41, "0": 1.03, "-1": 5.15, "-2": 9.71}, "formation_energy_with_fermi_level_in_mid_gap_eV": 0.55, "growth_for_these_energies": {"favours_the_defect": "most", "chemical_potentials_from_elements_at_0_K_eV": {"Fe": -5.82, "Zn": -4.95}, "in_equilibrium_with": ["elemental Au", "solid Au₃F₈ from the Materials Project", "solid FeF₃ from the Materials Project"]}, "unpaired_electrons": {"+1": 5, "0": 4}, "capture_of_a_carrier": {"charge_before": 0, "captures": "hole", "zero_phonon_line_eV": 2.44, "relaxation_energy_eV": 0.36, "mean_phonon_energy_meV": 61, "huang_rhys_factor": null, "classical_barrier_to_nonradiative_capture_eV": null, "emission_peak_if_radiative_eV": 2.08, "emission_width_at_300_K_eV": 0.39}}, "structure": {"cell": {"a": 5.517, "b": 5.509, "c": 10.777, "beta": 109.73}, "sites": [["Zn", "2a", 0, 0, 0], ["Au", "4e", 0.3673, 0.2057, 0.3367], ["F", "4e", 0.0674, 0.1004, 0.1914], ["F", "4e", 0.1657, 0.2052, 0.4561], ["F", "4e", 0.329, 0.6902, 0.5199], ["F", "4e", 0.4357, 0.7006, 0.2783]], "relaxed_in": "r²SCAN", "starting_structure": "a measured one from the Crystallography Open Database"}, "ground_state": {"method": "r²SCAN", "program": "our DFT code", "energy_above_hull_meV_per_atom": 0, "magnetic_order": "none"}, "notes_on_the_results": {"notes": ["Aligned by the mean electrostatic potential, HSE06's valence-band top lies 1.06 eV below r²SCAN's, and its conduction-band bottom 0.64 eV above r²SCAN's, whose gap is 2.21 eV with the supercell's settings. These values leave out spin–orbit coupling, which narrows the ground state's gap by 0.09 eV. Unless it is said below, a deep level stays put while those edges move, so its depth changes by that edge's shift.", "The formation energies and levels are from single points in our DFT code with r²SCAN, at the same k-point, on the structures that VASP relaxed: the perfect cell's and the defect's at charges of +1, 0, −1 and −2. The elements' energies are our DFT code's too, as the chemical potentials are. The structures, the spins, the orbitals that decide which states count and the relaxation that follows a capture are VASP's. So are r²SCAN's own gap and band edges above, and the energy by which the perfect crystal traps a carrier, which therefore compares only roughly with the energies here. Any other structure's energy is VASP's, plus the two codes' difference at the nearest of those charges.", "No negative state was found to be stable in the gap (though the crossing (0/−1) lies only 0.20 eV inside the conduction band).", "At a charge of 0, with four unpaired electrons and 85% of the atoms' spin on one Fe, it has 6 F at 1.97 Å, where Zn had 6 F at 2.00 to 2.04 Å. At a charge of +1, with five unpaired electrons and 87% of the atoms' spin on one Fe, it has 6 F at 1.95 Å, where Zn had 6 F at 2.00 to 2.04 Å.", "At a charge of 0 the defect can capture a hole from the valence-band top, which frees 2.44 eV. The atoms then move, by 1.3 amu^½ Å in mass-weighted distance, and give 0.36 eV to phonons, so the emission peaks at 2.08 eV. Of that relaxation, 0.23 eV is the correction for the cell's size, mostly for the ions' polarisation beyond it. The motion and its forces are only those within the cell. By the forces that set off that motion, the phonons' mean energy is 61 meV. That makes the band 0.35 eV wide at half its height in the cold, and 0.39 eV at 300 K. The classical barrier to capture and the Huang–Rhys factor are too sensitive to the small forces that were left on the initial structure to be given. Any error in HSE06's gap passes into these energies. Stiff modes rule the phonons' mean energy, so a Huang–Rhys factor made from it would be a lower bound. This isn't the light of a transition within Fe's own d or f shells, which wasn't calculated. The hole is taken from its band's edge, though by this method it first traps itself in this crystal, by 0.55 eV, which would lower the zero-phonon line by as much. In our tests in GaN, this method's emission peaks were 0.15 to 0.9 eV too low.", "F₂ is taken as no richer than at 1000 K and 1 bar, and all else is at 0 K. With the Fermi level less than 1.41 eV above the valence-band top its energy is below zero, so it would form until it had pushed the Fermi level back.", "At a charge of −1 and −2, where it isn't stable, the last carriers may be the band's own, which only so small a cell holds near the defect. An electron that might trap itself beside it wasn't sought. Only the nearest neighbours are listed, so longer bonds may be left out. HSE06 often makes so wide a gap too narrow, by a few tenths of an eV or, in the widest, by over 2 eV, so levels may lie further from one edge or both than is given, and one just inside the true gap may be missed. The edges' error also passes into the formation energies of charged states, and of those with a shallow or localised carrier.", "The remaining notes are on the crystal's structure and ground state.", "Learned potentials relaxed some other structures of this formula and put them higher, and DFT didn't calculate them, so one may still be lower."]}, "run_times": {"this_property": ["Our DFT code, r²SCAN single point (22 atoms, 36 k-points): 16 s on 4 vCPUs (AMD EPYC).", "Our DFT code, HSE06 single point with band energies (22 atoms, 32 k-points, bands at 1 k-point): 2.0 min on 16 vCPUs (AMD EPYC).", "Our DFT code, r²SCAN single point with band energies (22 atoms, 72 k-points, bands at 4 k-points): 27 s on 4 vCPUs (AMD EPYC).", "Our DFT code, r²SCAN DFPT Γ-point phonons, permittivity and Born charges with their ground state (22 atoms, 48 k-points, further k-points of its own for the field's response): 1.8 min on 16 vCPUs (AMD EPYC).", "pydefect, finite-size charge corrections, 28 runs: 2 to 3 s each on 4 vCPUs (AMD EPYC), summing to 68 s.", "Our DFT code, r²SCAN single point, 5 runs (88 atoms, 1 k-point): from 84 s to 4.1 min (spin-polarised, charged cell) on 4 vCPUs (Intel Xeon), summing to 17 min.", "Its runs, timed or not, include those on the perfect crystal, and any on an element, but not those behind its hull of competing phases."]}}